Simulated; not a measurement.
{"formula": "BaSb2B2O7", "space_group": "R32", "property": "self-trapping of a carrier as a small polaron", "of": {"carrier": "electron"}, "method": {"name": "r²SCAN supercell at one k-point, searched from several distortions in PBEsol, with the carrier's self-interaction avoided by taking its energy from an orbital of the distorted, neutral cell and its forces from a run with a twentieth of it, and corrected for the cell's size", "program": "VASP 6.6.1, with our DFT code for the permittivities, and pydefect 0.10.1 for the correction", "known_error": "In 34 cases in oxides and halides, of which only three were free holes, it agreed with measurement on whether a carrier traps itself."}, "notes": ["Spin–orbit coupling is left out, which on Sb could change the trapping energy by a tenth of an eV or more.", "The remaining notes are on the crystal's structure and ground state.", "The gap in r²SCAN is typically 20 to 30% too narrow, by our tests."], "caution": "Some of these results are doubtful; see the notes after them.", "structure": {"cell": {"a": 5.102, "c": 22.035}, "sites": [["Ba", "3a", 0, 0, 0], ["Sb", "6c", 0, 0, 0.209], ["B", "6c", 0, 0, 0.4337], ["O", "3b", 0, 0, 0.5], ["O", "18f", 0.0282, 0.5672, 0.0749]], "relaxed_in": "r²SCAN", "starting_structure": "a calculated one, made by putting other elements into a structure from the Materials Project or the Crystallography Open Database and relaxing it with the learned potential PET-OMat"}, "values": {"trapping_energy_eV": null}, "ground_state": {"method": "r²SCAN", "program": "our DFT code", "energy_above_hull_meV_per_atom": 8, "magnetic_order": "none"}, "notes_on_the_results": {"notes": ["The supercell has 72 atoms, and its images lie 10.2 Å apart. In that cell, at one mean-value k-point, away from Γ, VASP relaxed two starting distortions with PBEsol, in which none bound the electron, and then the likeliest of them with r²SCAN. In r²SCAN, at that k-point, the undistorted cell's lowest empty orbital is 53% on Sb and 42% on O, counting only what lies within spheres about the atoms, which would miss much of it if it is s-like. The electron's level is the energy of the lowest empty orbital of the distorted, neutral cell.", "The numbers below aren't settled, and the electron may not be trapped at all, since it is spread over many atoms, and bound only by the correction for the cell's size.", "The electron traps itself, and gains 0.24 eV over a free one at the conduction-band bottom. Its level lies 1.24 eV below that edge, and the distortion costs 1.00 eV of that. But little of this electron lies on any one atom. Beside defects, such electrons came out up to 1 eV deeper than in HSE06, so it may really be free. In this small cell the electron is on the verge of spreading out, so these numbers are for the lowest-energy structure in which it stayed localised. The true polaron may be a little wider, with a slightly different energy, and its level's depth is less certain than usual.", "20% of its orbital is on one Sb, with 18% on another Sb and 17% in all on two O, up to 5.2 Å away. The first Sb's 3 bonds to O, of 1.95 Å, lengthen by between 0.03 and 0.11 Å.", "These energies already include pydefect's correction for the cell's small size, mostly for the ions' polarisation beyond it. It lowers the electron's energy by 0.34 eV and deepens its level by 0.65 eV, but those parts depend on the supercell, and only the totals belong to the crystal. The correction uses a high-frequency permittivity of 3.3 to 4.3 by axis, and a static permittivity of 12.1 to 14.1 by axis.", "Hopping barrier: not settled, since hops are searched for in PBEsol, which doesn't hold the electron in this state."]}, "run_times": {"this_property": ["Our DFT code, r²SCAN single point (12 atoms, 64 k-points): 6 s on 4 vCPUs (AMD EPYC).", "Our DFT code, r²SCAN DFPT Γ-point phonons, permittivity and Born charges with their ground state (12 atoms, 64 k-points, further k-points of its own for the field's response): 96 s on 4 vCPUs (Intel Xeon Platinum 8175M).", "Our DFT code, r²SCAN DFPT Γ-point phonons with their ground state (12 atoms, 196 k-points): 26 s on 16 vCPUs (Intel Xeon).", "pydefect, finite-size charge corrections: 6 s on 4 vCPUs (AMD EPYC)."]}}